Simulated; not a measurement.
{"fragment": "Co(CH2CHCH2)(CO)2", "formula": "CoC5H5O2", "face": "CoAl(110)", "about": "Part of a network of reactions for the thermal atomic layer deposition of CoAl on itself. The slab was cut from the crystal at rev-vdW-DF2's lattice (a = 2.839 Å), and is 6.2 Å thick, with its lowest 50% of atoms held and Al and Co outermost. It's the face that NiAl and RhAl have lowest in rev-vdW-DF2, and its surface energy is 5% above that of CoAl's own lowest, (210), at the middle of the film's range of chemical potentials. In rev-vdW-DF2's tests of this slab with Cl, CO and an adatom, a finer k-mesh than the energies' moved an energy of adsorption by up to 0.02 eV (0.8%), a wider cell (where the site was the same) by 0.006 eV (0.3%), and more held layers by 0.04 eV (1.9%), where the percentages are of those energies' mean size. The clean slab has no moment in rev-vdW-DF2, but r²SCAN+rVV10 has a magnetic state that is 41 meV an atom lower, which isn't used.", "method": "Plane-wave PAW DFT. rev-vdW-DF2 made the structures and vibrations, from starts that learned potentials proposed, and r²SCAN+rVV10, optB88-vdW and RPBE are single points on those structures. optB88-vdW is close kin to rev-vdW-DF2, so their agreement shows little, and RPBE has no dispersion, so it binds large fragments too weakly. A star marks what is adsorbed. Each fragment is alone in its cell on a clean face, where a film that grows is crowded and rough. Energies are electronic, with no zero-point energy unless they say so. The slab is Al32Co32, with its lowest 32 atoms held, in a cell of 0.91 nm² by 22.5 Å, with a dipole correction. Its k-mesh is 2×2 shifted for structures and 3×3 shifted for energies, which are extrapolated from a Gaussian smearing of 0.2 eV. Each energy had a search for lower electronic states. rev-vdW-DF2's also tested for a magnet, and the other methods have spin only where it found one. Free molecules and solids were relaxed in rev-vdW-DF2 too, in cells and meshes of their own, and each method has one cutoff for them and the slab. Atoms count as bonded within 1.22 times the sum of their covalent radii plus 0.1 Å, and hollows of different stacking aren't told apart. Wavenumbers are with the slab held still, so by the reduced mass the stretch of a bond to one of its atoms is too low, by up to about half where that atom is much the lighter.", "search": "The learned potential PET-MAD relaxed 112 starts, which were made by docking it at random sites. It then tried 96 changes to the lowest. Another learned potential relaxed 144 more starts. DFT relaxed 5 of the proposed structures.", "known_errors": ["Against 9 binding energies of H, O and small molecules on Ru, Rh and Ir, derived from measurements, the mean absolute error was 0.33 eV (29% of the mean size) in rev-vdW-DF2, 0.49 (43%) in r²SCAN+rVV10, 0.33 (29%) in optB88-vdW and 0.29 (25%) in RPBE. In rev-vdW-DF2, all of them were too strong. RPBE's error is mostly that of NH₃ and two alkanes, which it binds too weakly or not at all. In rev-vdW-DF2, 7 differences between them of over 0.2 eV (0.61 on average) were 25% off, and 100% had the right sign. So rev-vdW-DF2 missed our pass mark (0.2 eV and 25%, with differences under 50% off and 85% right in sign). Trends between faces are barely tested. No measured case had a halogen, a precursor or a large ligand, or was on Mo or a compound.", "In all 26 whole reactions that were checked against tabulated enthalpies (of metal halides, carbonyls and RuO₄), all four methods put the way from the gaseous precursor to the film too far uphill, by a mean 1.6 to 1.9 eV a molecule (47% to 57% of the mean size). Their spread doesn't show this error, and how it's shared among the steps is unknown.", "A random 75 early fragments were searched again, about three times as hard and from another seed. In rev-vdW-DF2 that found a state over 0.1 eV lower (3% of a mean formation energy) in 6 of them, by at most 0.8 eV. The larger ones among them had had about 50 to 65 starts on PET-MAD, where later ones have 112."], "first_starts_that_became_something_else_on_PET-MAD": {"Co(CH2CHCH2)(CO)* + CO*": 5, "CoH(CH2CCH2)(CO)2*": 2, "Co(CO)2* + CH2CHCH2*": 1, "CoH(CH2CHCH)(CO)2*": 1}, "formation_energy_eV": {"reaction": "Co(solid) + 5 CH4(g) + 2 H2O(g) → Co(CH2CHCH2)(CO)2* + 9.5 H2(g)", "rev-vdW-DF2": 4.35, "r²SCAN+rVV10": 5.08, "optB88-vdW": 4.32, "RPBE": 6.28, "range": "1.96 eV, 39% of their mean size (0.76 eV without RPBE)", "signs": "agree"}, "in_rev-vdW-DF2": {"bonded": "Co to 1 Al and 2 Co; C to 1 Al and 2 Co; C to 1 Co (×2)", "bonds_to_the_slab_Å": {"Co1–Co(s)": [2.36, 2.49], "Co1–Al(s)": [2.38], "C7–Co(s)": [2.13, 2.2], "C7–Al(s)": [2.25], "C10–Co(s)": [1.87], "C12–Co(s)": [1.81]}, "own_bonds_Å": {"Co1–C2": 2.02, "Co1–C5": 2.09, "C2–C5": 1.41, "C5–C7": 1.5, "C7–H8": 1.14, "C7–H9": 1.14, "Co1–C10": 1.88, "C10–O11": 1.19, "Co1–C12": 1.94, "C12–O13": 1.19}, "bader_charge_e": -1.48, "bader_charges_e": {"Co1": 0.13, "C2": -0.13, "C5": -0.12, "C7": -0.54, "C10": 0.63, "O11": -1.12, "C12": 0.6, "O13": -1.1}, "work_function_eV": {"clean": 5.0, "with_it": 4.9}, "d_band_centre_of_the_bonded_atoms_when_clean_eV": -0.72, "moment_of_the_cell_μB": 0.9, "largest_move_of_a_slab_atom_Å": 0.19, "wavenumbers_cm-1": "63 68 88 106 139 180 215 230 241 248 301 321 376 397 415 422 431 438 452 466 524 701 864 867 915 1023 1085 1149 1205 1220 1354 1456 1733 1765 2491 2533 3009 3029 3090", "poses_and_their_eV_above_it_on_the_structures_mesh": [["Co to 1 Al and 2 Co; C to 1 Al and 2 Co; C to 1 Co (×2)", 0.0], ["Co to 1 Al and 2 Co; C to 1 Co (×2)", 0.12], ["Co to 1 Al and 2 Co; C to 1 Co (×2)", 0.18], ["Co to 1 Al and 2 Co; C to 1 Al and 1 Co; C to 1 Co (×2)", 0.31]], "structure_Å": "Co1 0.00 0.00 1.75; C2 0.63 -1.31 3.15; H3 0.31 -2.34 2.98; H4 0.31 -0.86 4.10; C5 1.78 -0.81 2.51; H6 2.29 0.05 2.95; C7 2.60 -1.57 1.52; H8 3.69 -1.30 1.70; H9 2.53 -2.69 1.74; C10 -1.66 -0.90 1.77; O11 -2.44 -1.18 2.61; C12 0.52 1.87 1.75; O13 0.59 2.43 2.80; Al(s) 1.29 -0.74 -0.11; Co(s) -1.26 -0.83 -0.06; Co(s) 0.52 1.65 -0.04; Co(s) 3.74 -0.85 -0.12; Co(s) 2.19 -3.01 -0.09"}, "notes_on_the_results": {"doubts": ["It has a moment, but r²SCAN+rVV10 would make the whole slab a magnet. So that method ran without spin, and its energy includes rev-vdW-DF2's change with spin, of -0.03 eV."]}, "run_times": ["a search for a fragment's poses with the learned potential PET-MAD (77 atoms): 1,258 s on 16 vCPUs (AMD EPYC).", "relaxations with a learned potential, and not DFT (77 atoms): 23 s on one shared H100.", "rev-vdW-DF2 relaxation of a slab, 6 runs (64 to 77 atoms): 17 to 565 s each on 16 vCPUs (AMD EPYC).", "rev-vdW-DF2 single point on a slab, with a search for lower electronic states, 4 runs (64 to 77 atoms): 11 to 442 s each on 16 vCPUs (AMD EPYC).", "r²SCAN+rVV10 single point on a slab, with a search for lower electronic states, 2 runs (64 to 77 atoms): 62 to 91 s each on 16 vCPUs (AMD EPYC).", "optB88-vdW single point on a slab, with a search for lower electronic states, 2 runs (64 to 77 atoms): 23 to 760 s each on 16 vCPUs (AMD EPYC).", "RPBE single point on a slab, with a search for lower electronic states, 2 runs (64 to 77 atoms): 15 to 672 s each on 16 vCPUs (AMD EPYC).", "rev-vdW-DF2 force constants of an adsorbate by finite differences in the DFT code, 3 runs (77 atoms): 570 to 764 s each on 16 vCPUs (AMD EPYC)."]}